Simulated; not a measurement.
{"formula": "Ba4B2ON4", "space_group": "Cmce", "property": "point defect", "of": {"defect": "interstitial H"}, "method": {"name": "r²SCAN supercell at one k-point, searched from several starting structures in PBEsol, relaxed in VASP, given its energies by single points in our DFT code, corrected for its size, and set against HSE06's band edges", "program": "VASP 6.6.1 for the supercells' structures, with our DFT code for their energies, our DFT code for the band edges and the permittivity, and pydefect 0.10.1 for the correction", "known_error": "Hydrogen's levels were 0.07 eV from measured ones on average in eight semiconductors, though in wide gaps it came out deep where a shallow state is also seen; formation energies were 0.5 eV off for Schottky and Frenkel pairs, nearly all in halides, and a like calculation of neutral oxygen vacancies was 0.8 eV off. All those tests but the oxygen vacancies' had VASP's energies for the supercells, and not our DFT code's. The cells weren't relaxed again in our DFT code, which would usually change the energies only slightly."}, "notes": ["Charges from +1 to −1 were calculated, in a supercell of 66 atoms whose images lie 10.3 Å apart. There, at one mean-value k-point, away from Γ, VASP relaxed eleven defect structures with PBEsol, and then, with r²SCAN, the best at each charge that the defect held. A relaxation stops, often at its first step in the second functional, once it is predicted to gain under 4 meV more in the first or 8 meV in the second, and that gain is counted. One that runs out of steps may have up to 50 meV left. The size correction (after Kumagai and Oba) uses a static permittivity of 16.3 to 18.0 by axis.", "Only its likeliest places were calculated, so a lower one may have been missed. Only the nearest neighbours are listed, so longer bonds may be left out. HSE06 often makes so wide a gap too narrow, by a few tenths of an eV or, in the widest, by over 2 eV, so levels may lie further from one edge or both than is given, and one just inside the true gap may be missed. The edges' error also passes into the formation energies of charged states, and of those with a shallow or localised carrier.", "The remaining notes are on the crystal's structure and ground state.", "The gap in r²SCAN is typically 20 to 30% too narrow, by our tests."], "caution": "Some of these results are doubtful; see the notes after them.", "structure": {"cell": {"a": 15.813, "b": 7.295, "c": 7.323}, "sites": [["Ba", "8d", 0.1741, 0, 0], ["Ba", "8f", 0, 0.1936, 0.3065], ["B", "8d", 0.3623, 0, 0], ["O", "4a", 0, 0, 0], ["N", "16g", 0.1342, 0.13, 0.6289]], "relaxed_in": "r²SCAN", "starting_structure": "a measured one from the Crystallography Open Database"}, "values": {"host_band_gap_eV": 4.0, "stable_charges": [1, -1], "transition_levels": [{"charges": "+1/-1", "above_valence_band_eV": 2.38, "below_conduction_band_eV": 1.62}], "formation_energy_with_fermi_level_at_valence_band_top_eV": {"+1": -1.16, "-1": 3.6}, "formation_energy_with_fermi_level_in_mid_gap_eV": 0.84, "growth_for_these_energies": {"favours_the_defect": "most", "chemical_potentials_from_elements_at_0_K_eV": {"H": -0.71}, "in_equilibrium_with": ["H₂ gas at 1000 K and 1 bar"]}}, "ground_state": {"method": "r²SCAN", "program": "our DFT code", "energy_above_hull_meV_per_atom": 0, "magnetic_order": "none"}, "notes_on_the_results": {"notes": ["Aligned by the mean electrostatic potential, HSE06's valence-band top lies 0.53 eV below r²SCAN's, and its conduction-band bottom 0.27 eV above r²SCAN's, whose gap is 3.20 eV with the supercell's settings. Unless it is said below, a deep level stays put while those edges move, so its depth changes by that edge's shift.", "The formation energies and levels are from single points in our DFT code with r²SCAN, at the same k-point, on the structures that VASP relaxed: the perfect cell's and the defect's at charges of +1, 0 and −1, and also as the trapped electron distorts it. The elements' energies are our DFT code's too, as the chemical potentials are. The structures, the spins and the orbitals that decide which states count are VASP's. So are r²SCAN's own gap and band edges above.", "The level (+1/−1) takes more than one electron at once (negative U), and there the charge 0 lies 0.59 eV higher with its electron self-trapped (and its self-interaction taken out).", "At a charge of +1, it has 1 N at 1.02 Å. At a charge of −1, it has 4 Ba at 2.57 to 2.87 Å, 2 N at 2.80 Å and 2 B at 3.02 Å.", "These further numbers aren't settled. The distortion that traps the electron costs 1.60 eV, so that its light would peak at 1.37 eV.", "With the Fermi level at the valence-band top, the formation energy is 1.81 eV at a charge of 0. By these runs that charge is never stable.", "H₂ is taken as no richer than at 1000 K and 1 bar, and all else is at 0 K. Steam and hydrogen's other gaseous compounds are counted only as solids at 0 K, so in a crystal that hydrogen reduces easily the true formation energy is higher. With the Fermi level less than 1.16 eV above the valence-band top, or less than 0.40 eV below the conduction-band bottom, its energy is below zero, so it would form until it had pushed the Fermi level back."]}, "run_times": {"this_property": ["Our DFT code, r²SCAN single point (22 atoms, 36 k-points): 8 s on 4 vCPUs (AMD EPYC).", "Our DFT code, HSE06 single point with band energies, 2 runs (22 atoms, 3×3×3 k-mesh): 55 s (bands at 1 k-point) and 2.9 min (bands at 2 k-points) on 16 vCPUs.", "Our DFT code, r²SCAN single point with band energies (22 atoms, 48 k-points, bands at 4 k-points): 15 s on 4 vCPUs (AMD EPYC).", "Our DFT code, r²SCAN DFPT Γ-point phonons, permittivity and Born charges with their ground state (22 atoms, 36 k-points, further k-points of its own for the field's response): 55 s on 16 vCPUs (AMD EPYC).", "pydefect, finite-size charge corrections, 21 runs: 2 to 6 s each on 4 vCPUs (AMD EPYC), summing to 58 s.", "Our DFT code, r²SCAN single point, 5 runs (1 k-point): from 30 s (66 atoms) to 72 s (67 atoms, spin-polarised) on 4 vCPUs (Intel Xeon), summing to 3.9 min.", "Our DFT code, r²SCAN single point with band energies (22 atoms, 48 k-points, bands at 13 k-points): 36 s on 4 vCPUs (Intel Xeon).", "Its runs, timed or not, include those on the perfect crystal, and any on an element, but not those behind its hull of competing phases."]}}